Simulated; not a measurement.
{"fragment": "SiHCH3", "formula": "SiCH4", "face": "TiSi(210)", "about": "Part of a network of reactions for the thermal atomic layer deposition of TiSi on itself. The slab was cut from the crystal at rev-vdW-DF2's lattice (a = 6.520, b = 3.632, c = 4.994 Å), and is 8.2 Å thick, with its lowest 56% of atoms held and Si outermost. In rev-vdW-DF2 it had the lowest surface energy of 38 endings of 9 low-index faces that aren't polar, each in its smallest cell, at chemical potentials midway between those of the film's equilibria with its two neighbouring solids. In rev-vdW-DF2's tests of this slab with Cl, CO and an adatom, a finer k-mesh than the energies' moved an energy of adsorption by up to 0.005 eV (0.3%), a wider cell (where the site was the same) by 0.006 eV (0.4%), and more held layers by 0.03 eV (1.6%), where the percentages are of those energies' mean size.", "method": "Plane-wave PAW DFT. rev-vdW-DF2 made the structures and vibrations, from starts that learned potentials proposed, and r²SCAN+rVV10, optB88-vdW and RPBE are single points on those structures. optB88-vdW is close kin to rev-vdW-DF2, so their agreement shows little, and RPBE has no dispersion, so it binds large fragments too weakly. A star marks what is adsorbed. Each fragment is alone in its cell on a clean face, where a film that grows is crowded and rough. Energies are electronic, with no zero-point energy unless they say so. The slab is Ti32Si32, with its lowest 36 atoms held, in a cell of 0.97 nm² by 25 Å, with a dipole correction. Its k-mesh is 2×2 shifted for structures and 3×3 shifted for energies, which are extrapolated from a Gaussian smearing of 0.2 eV. Each energy had a search for lower electronic states. rev-vdW-DF2's also tested for a magnet, and the other methods have spin only where it found one. Free molecules and solids were relaxed in rev-vdW-DF2 too, in cells and meshes of their own, and each method has one cutoff for them and the slab. Atoms count as bonded within 1.22 times the sum of their covalent radii plus 0.1 Å, and hollows of different stacking aren't told apart. Wavenumbers are with the slab held still, so by the reduced mass the stretch of a bond to one of its atoms is too low, by up to about half where that atom is much the lighter.", "search": "The learned potential PET-MAD relaxed 40 starts, which were made by docking it at random sites. It then tried 16 changes to the lowest. Another learned potential relaxed 96 more starts. DFT relaxed 2 of the proposed structures.", "known_errors": ["Against 9 binding energies of H, O and small molecules on Ru, Rh and Ir, derived from measurements, the mean absolute error was 0.33 eV (29% of the mean size) in rev-vdW-DF2, 0.49 (43%) in r²SCAN+rVV10, 0.33 (29%) in optB88-vdW and 0.29 (25%) in RPBE. In rev-vdW-DF2, all of them were too strong. RPBE's error is mostly that of NH₃ and two alkanes, which it binds too weakly or not at all. In rev-vdW-DF2, 7 differences between them of over 0.2 eV (0.61 on average) were 25% off, and 100% had the right sign. So rev-vdW-DF2 missed our pass mark (0.2 eV and 25%, with differences under 50% off and 85% right in sign). Trends between faces are barely tested. No measured case had a halogen, a precursor or a large ligand, or was on Mo or a compound.", "A random 75 early fragments were searched again, about three times as hard and from another seed. In rev-vdW-DF2 that found a state over 0.1 eV lower (3% of a mean formation energy) in 6 of them, by at most 0.8 eV. The larger ones among them had had about 50 to 65 starts on PET-MAD, where later ones have 112."], "formation_energy_eV": {"reaction": "CH4(g) + SiH4(g) → SiHCH3* + 2 H2(g)", "rev-vdW-DF2": -0.47, "r²SCAN+rVV10": -0.43, "optB88-vdW": -0.37, "RPBE": 0.16, "range": "0.63 eV, 176% of their mean size (0.10 eV without RPBE)", "signs": "differ, but only by RPBE's"}, "in_rev-vdW-DF2": {"bonded": "Si to 1 Si and 2 Ti; H to 1 Ti", "bonds_to_the_slab_Å": {"Si5–Si(s)": [2.37], "Si5–Ti(s)": [2.5, 2.64], "H6–Ti(s)": [1.91]}, "own_bonds_Å": {"C1–H2": 1.1, "C1–H3": 1.1, "C1–H4": 1.1, "C1–Si5": 1.89, "Si5–H6": 1.61}, "bader_charge_e": -0.31, "bader_charges_e": {"C1": -0.7, "H2": 0.03, "H3": 0.03, "H4": 0.03, "Si5": 0.97, "H6": -0.66}, "work_function_eV": {"clean": 4.59, "with_it": 4.22}, "d_band_centre_of_the_bonded_atoms_when_clean_eV": 1.05, "largest_move_of_a_slab_atom_Å": 0.14, "wavenumbers_cm-1": "80 102 126 194 195 271 522 683 731 752 1217 1277 1398 1401 1527 2943 3021 3038", "poses_and_their_eV_above_it_on_the_structures_mesh": [["Si to 1 Si and 2 Ti; H to 1 Ti", 0.0], ["Si to 1 Si and 2 Ti; H to 1 Ti", 0.02]], "structure_Å": "C1 0.00 0.00 3.22; H2 -0.07 0.97 3.73; H3 0.81 -0.58 3.68; H4 -0.95 -0.53 3.35; Si5 0.32 0.29 1.38; H6 1.82 0.89 1.50; Ti(s) -0.85 0.43 -0.83; Ti(s) 2.30 0.62 -0.33; Si(s) 0.73 -1.59 -0.01"}, "run_times": ["a search for a fragment's poses with the learned potential PET-MAD (70 atoms): 133 s on 16 vCPUs (Intel Xeon).", "relaxations with a learned potential, and not DFT (70 atoms): 11 s on one shared H100.", "rev-vdW-DF2 relaxation of a slab, 3 runs (64 to 70 atoms): 52 to 116 s each on 16 vCPUs (AMD EPYC, Intel Xeon).", "rev-vdW-DF2 single point on a slab, with a search for lower electronic states, 3 runs (64 to 70 atoms): 60 to 237 s each on 16 vCPUs (AMD EPYC, Intel Xeon).", "r²SCAN+rVV10 single point on a slab, with a search for lower electronic states, 2 runs (64 to 70 atoms): 137 to 346 s each on 16 vCPUs (Intel Xeon).", "optB88-vdW single point on a slab, with a search for lower electronic states, 2 runs (64 to 70 atoms): 49 to 72 s each on 16 vCPUs (Intel Xeon).", "RPBE single point on a slab, with a search for lower electronic states, 2 runs (64 to 70 atoms): 32 to 48 s each on 16 vCPUs (AMD EPYC, Intel Xeon).", "rev-vdW-DF2 force constants of an adsorbate by finite differences in the DFT code (70 atoms): 516 s on 16 vCPUs (Intel Xeon)."]}